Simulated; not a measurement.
{"formula": "Sr2ScIrO6", "space_group": "C2/m", "property": "electric field gradients and quadrupole couplings", "method": {"name": "r²SCAN", "program": "dft", "known_error": "These runs use the DFT code's usual PAW data, as the ground state did."}, "notes": ["The gradients are for atoms at rest. Vzz is the tensor's principal value of largest size. A coupling is the size of eQVzz/h, for the isotope's tabulated quadrupole moment Q (Stone, IAEA, INDC(NDS)-0833, 2021). A site's number counts its element's sites in the structure's order.", "Spin–orbit coupling is left out, which can move the gradients at and beside Ir. In our tests it moved some heavy elements' by next to nothing, and Bi's in Bi₂Se₃ by over half.", "The gradients are those of the magnetic state, whose order, uneven filling of the orbitals or slight distortion can give a site a gradient or an asymmetry that the structure's symmetry forbids. Where it makes a site's atoms differ, the largest is given. An NQR line leaves out the hyperfine field of that order, which would split it.", "The gradient at Ir depends on how its open d shell is filled, which spin–orbit coupling, left out here, can change. In our tests on four salts of Fe with nearly degenerate d orbitals, the splittings were mostly 1.6 to 3 times too large.", "The remaining notes are on the crystal's structure and ground state.", "Without a U, r²SCAN can turn an insulating oxide or halide with moments into a metal.", "The magnetic orders were compared without spin–orbit coupling, which is strong on Ir, and can change which is lowest.", "r²SCAN can give a metal moments that are too large, or that the real one lacks, and can choose the wrong order."], "caution": "Some of these results are doubtful; see the notes after them.", "structure": {"cell": {"a": 9.757, "b": 5.629, "c": 5.68, "beta": 125.43}, "sites": [["Sr", "4i", 0.2491, 0, 0.746], ["Sc", "2a", 0, 0, 0], ["Ir", "2d", 0, 0.5, 0.5], ["O", "4i", 0.2573, 0, 0.2042], ["O", "8j", 0.0279, 0.2563, 0.2854]], "relaxed_in": "r²SCAN", "starting_structure": "a calculated one from the Materials Project"}, "values": {"sites": {"Sr": {"Vzz_1e21_V_per_m2": -2.25, "asymmetry": 0.51, "isotope": "87Sr", "quadrupole_coupling_size_MHz": 16.6, "highest_NQR_line_MHz": 2.7}, "Sc": {"Vzz_1e21_V_per_m2": 0.34, "asymmetry": 0.58, "isotope": "45Sc", "quadrupole_coupling_size_MHz": 1.81, "highest_NQR_line_MHz": 0.374}, "Ir": {"Vzz_1e21_V_per_m2": -1.5, "asymmetry": 0.62, "Vzz_axis": "along b", "isotope": "191Ir", "quadrupole_coupling_size_MHz": 29.6, "highest_NQR_line_MHz": 15.7}, "O1": {"Vzz_1e21_V_per_m2": 7.19, "asymmetry": 0.13, "isotope": "17O", "quadrupole_coupling_size_MHz": 4.45, "highest_NQR_line_MHz": 1.33}, "O2": {"Vzz_1e21_V_per_m2": 7.16, "asymmetry": 0.01, "isotope": "17O", "quadrupole_coupling_size_MHz": 4.43, "highest_NQR_line_MHz": 1.33}}}, "ground_state": {"method": "r²SCAN", "program": "dft", "energy_above_hull_meV_per_atom": 0, "magnetic_order": "ferromagnetic"}, "notes_on_the_results": {"notes": ["At Ir, a coarser mesh of k-points changes the gradient by 14%.", "By Löwdin's projections in the DFT code, Ir's d orbitals hold 6.75 electrons, and dxy + dx²−y² − (dxz + dyz)/2 − dz² is −0.04, with z along the axis of Vzz. These counts move charge from anions to cations, so they compare only between sites with like neighbours, and to about 0.03 electron. A positive imbalance makes Vzz more positive, but uneven p orbitals, which aren't counted, often outweigh it.", "The gradient at Ir is less sure than the known error says.", "At Sr, Sc, O1 and O2, a coarser mesh of k-points may change the gradient by up to a quarter, or by 0.04 × 10²¹ V/m² where it is small.", "The remaining notes are on the crystal's structure and ground state.", "By the formula's charges, its Ir has four 5d electrons, and in an octahedron spin–orbit coupling usually leaves such an ion with no moment (J = 0). So the real crystal may well have no moments on Ir, and no order of them. In our tests K₂OsBr₆ and Ba₂YIrO₆ kept their moments even with the coupling, though both are really non-magnetic (Warzanowski et al., doi:10.1103/PhysRevB.108.125120, 2023; and Hammerath et al., arXiv:1707.06027, 2017)."]}, "run_times": {"this_property": ["r²SCAN single point with electric field gradients (10 atoms, 15×15×15 k-mesh, spin-polarised): 2.9 min on 16 vCPUs (Intel Xeon).", "r²SCAN single point with electric field gradients on a coarser k-mesh as a check (10 atoms, 1,584 k-points, spin-polarised): 87 s on 16 vCPUs (Intel Xeon).", "r²SCAN single point (10 atoms, 900 k-points, spin-polarised): 62 s on 16 vCPUs (AMD EPYC).", "Together these used 86 vCPU-minutes."]}}